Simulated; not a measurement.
{"formula": "AgCoTe4", "space_group": "C2/m", "property": "orbital make-up of the electronic states", "method": {"name": "r²SCAN+rVV10, with Löwdin's projections of the states", "program": "our DFT code", "known_error": "In our tests on 61 crystals, our DFT code and VASP agreed within 0.05 eV on a centre and 1 point on a share nine times in ten, but another choice of orbitals often changes a share by 10 to 60% of itself, and typically moves a centre by 0.1 eV, or by 0.3 for an early metal's d and 0.7 for a metal's p."}, "notes": ["Our DFT code projects the states on free atoms' orbitals, made orthogonal by Löwdin's method, and our own script averages over energy, so counts and shares are approximate.", "A shell's centre is the mean energy of the middle 80% of its filled states, over all its element's atoms, and its marks are the means around their 10% and 90% points. Its count includes its share of the bonds, so a formally empty shell has one too.", "Energies are from the Fermi level, and states are counted down to −12 eV, or −17 for Te 5s and Te 5p. A shell may have gaps between its marks, so its centre is a mean and needn't be a level. Weight in a distant band can pull a mark far out, and the centre too.", "Densities of states are of both spins, and are converged to about 5%, except beside narrow peaks and in dips. Those at the Fermi level are averaged over about 0.1 eV, so beside a steep edge they take in its tail.", "The rest of the states lies in shells that aren't named, such as most elements' outer s, or in no orbital, as between the atoms. Most metals' empty p shells aren't projected on, so their neighbours' counts and shares take in part of that weight.", "These states are calculated without spin–orbit coupling, which would split Te 5p."], "values": {"filled_shells": {"Ag 4d": {"electrons_per_atom": 9.8, "centre_eV": -4.99, "lower_mark_eV": -5.8, "upper_mark_eV": -3.7}, "Co 3d": {"electrons_per_atom": 8.0, "centre_eV": -1.83, "lower_mark_eV": -3.5, "upper_mark_eV": -0.9}, "Te 5s": {"electrons_per_atom": 1.9, "centre_eV": -11.68, "lower_mark_eV": -13.4, "upper_mark_eV": -7.2}, "Te 5p": {"electrons_per_atom": 4.2, "centre_eV": -3.46, "lower_mark_eV": -6.3, "upper_mark_eV": -0.9}}, "states_at_the_fermi_level_per_eV_per_atom": 0.31, "mean_states_per_eV_per_atom_in_ranges_from_the_fermi_level": {"−1.5 to 0 eV": 0.8, "−0.3 to 0 eV": 0.29, "0 to 0.3 eV": 0.35, "0 to 1.5 eV": 0.55}, "shares_at_the_fermi_level_percent": {"Te 5p": 67, "Co 3d": 21, "Te 5s": 3, "Ag 4d": 3, "the rest": 6}, "states_at_the_fermi_level_per_eV_per_atom_of_its_element": {"Ag 4d": 0.047, "Co 3d": 0.4, "Te 5s": 0.016, "Te 5p": 0.31}}, "structure": {"cell": {"a": 12.588, "b": 3.915, "c": 7.344, "beta": 124.35}, "sites": [["Ag", "2a", 0, 0, 0], ["Co", "2d", 0, 0.5, 0.5], ["Te", "4i", 0.1168, 0, 0.777], ["Te", "4i", 0.3569, 0, 0.6367]], "relaxed_in": "r²SCAN+rVV10", "starting_structure": "a calculated one from the Alexandria database"}, "ground_state": {"method": "r²SCAN+rVV10", "program": "our DFT code", "energy_above_hull_meV_per_atom": 40, "magnetic_order": "none"}, "notes_on_the_results": {"notes": ["Within 1.5 eV of the Fermi level the density of states, per eV and atom and averaged over about 0.1 eV, is highest (1.47) at −1.15 eV. Within 1.5 eV of the Fermi level it is lowest (0.28) at −0.25 eV."]}, "run_times": {"this_property": ["Our DFT code, r²SCAN+rVV10 single point with density of states (6 atoms, 10×10×10 k-mesh, 19×19×19 k-mesh for the density of states): 80 s on 16 vCPUs (AMD EPYC)."]}}